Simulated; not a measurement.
{"formula": "Na2Zn2Si2O7", "space_group": "Ama2", "property": "infrared spectrum", "method": {"name": "r²SCAN, from the harmonic vibrations at Γ and the Born charges", "program": "dft", "known_error": "In our tests of r²SCAN on 200 measured infrared and Raman lines of 41 crystals, half of the frequencies were within 1.6% and nine in ten within 7%, soft ones worst, but no intensity was compared with a measurement."}, "notes": ["By symmetry, the optical modes are 18A2, seen in Raman spectra alone; and 19A1 + 18B1 + 20B2, seen in both Raman and infrared spectra.", "Only a few kinds of bond are examined in naming a mode's motion, so it may also stretch others.", "The lines are at their harmonic, transverse frequencies. Stability away from Γ wasn't calculated. Intensities are areas, averaged over directions and for a mole of the formula as it's written. A relative one has the largest as 100, and is null where symmetry forbids the line. Brackets give the direction of the field that is absorbed. Only the main shares of the kinetic energy are given.", "The remaining notes are on the crystal's structure and ground state.", "The gap in r²SCAN is typically 20 to 30% too narrow, by our tests."], "caution": "Some of these results are doubtful; see the notes after them.", "structure": {"cell": {"a": 13.634, "b": 9.2, "c": 5.089}, "sites": [["Na", "4a", 0, 0, 0], ["Na", "4b", 0.25, 0.0361, 0.0139], ["Zn", "8c", 0.0801, 0.2141, 0.5474], ["Si", "8c", 0.1403, 0.3787, 0.0407], ["O", "4b", 0.25, 0.312, 0.1173], ["O", "8c", 0.0625, 0.2636, 0.1735], ["O", "8c", 0.1271, 0.3875, 0.7266], ["O", "8c", 0.1285, 0.036, 0.6785]], "relaxed_in": "r²SCAN", "starting_structure": "a calculated one from the Materials Project"}, "values": {"infrared_active_lines": 57, "strongest_line_cm-1": 966, "its_intensity_km_per_mol": 832, "total_intensity_km_per_mol": 6886, "highest_polar_longitudinal_frequency_cm-1": 1046, "lines": [{"frequency_cm-1": 65, "symmetry": "B1 (∥ a)", "relative_intensity": 0, "raman_active": true, "kinetic_energy": "Zn 39%, O 34%, Na 15%"}, {"frequency_cm-1": 66, "symmetry": "A2", "relative_intensity": null, "raman_active": true, "kinetic_energy": "Zn 51%, O 33%"}, {"frequency_cm-1": 73, "symmetry": "A1 (∥ c)", "relative_intensity": 0, "raman_active": true, "kinetic_energy": "O 37%, Zn 25%, Na 22%"}, {"frequency_cm-1": 77, "symmetry": "A2", "relative_intensity": null, "raman_active": true, "kinetic_energy": "O 48%, Zn 28%", "motion": "turns Si₂O₇ groups"}, {"frequency_cm-1": 79, "symmetry": "B2 (∥ b)", "relative_intensity": 1, "raman_active": true, "kinetic_energy": "Zn 30%, O 28%, Na 28%"}, {"frequency_cm-1": 101, "symmetry": "B1 (∥ a)", "relative_intensity": 0, "raman_active": true, "kinetic_energy": "Na 34%, Zn 30%, O 27%"}, {"frequency_cm-1": 125, "symmetry": "B2 (∥ b)", "relative_intensity": 2, "raman_active": true, "kinetic_energy": "Zn 44%, Na 33%, O 18%"}, {"frequency_cm-1": 133, "symmetry": "A1 (∥ c)", "relative_intensity": 0, "raman_active": true, "kinetic_energy": "Zn 70%, O 21%"}, {"frequency_cm-1": 135, "symmetry": "B2 (∥ b)", "relative_intensity": 11, "raman_active": true, "kinetic_energy": "Na 81%"}, {"frequency_cm-1": 142, "symmetry": "B1 (∥ a)", "relative_intensity": 0, "raman_active": true, "kinetic_energy": "Na 41%, Zn 36%, O 16%"}, {"frequency_cm-1": 143, "symmetry": "A1 (∥ c)", "relative_intensity": 2, "raman_active": true, "kinetic_energy": "Na 74%"}, {"frequency_cm-1": 144, "symmetry": "A2", "relative_intensity": null, "raman_active": true, "kinetic_energy": "Zn 77%"}, {"frequency_cm-1": 146, "symmetry": "B2 (∥ b)", "relative_intensity": 0, "raman_active": true, "kinetic_energy": "Na 50%, Zn 40%"}, {"frequency_cm-1": 148, "symmetry": "A1 (∥ c)", "relative_intensity": 0, "raman_active": true, "kinetic_energy": "O 39%, Na 34%, Zn 26%"}, {"frequency_cm-1": 161, "symmetry": "B1 (∥ a)", "relative_intensity": 3, "raman_active": true, "kinetic_energy": "O 34%, Na 34%, Zn 31%"}, {"frequency_cm-1": 164, "symmetry": "A2", "relative_intensity": null, "raman_active": true, "kinetic_energy": "Na 31%, O 31%, Zn 30%"}, {"frequency_cm-1": 181, "symmetry": "B2 (∥ b)", "relative_intensity": 0, "raman_active": true, "kinetic_energy": "O 60%, Na 34%"}, {"frequency_cm-1": 187, "symmetry": "B2 (∥ b)", "relative_intensity": 7, "raman_active": true, "kinetic_energy": "Na 47%, O 34%, Zn 16%"}, {"frequency_cm-1": 188, "symmetry": "A1 (∥ c)", "relative_intensity": 0, "raman_active": true, "kinetic_energy": "Na 61%, Zn 29%"}, {"frequency_cm-1": 191, "symmetry": "A2", "relative_intensity": null, "raman_active": true, "kinetic_energy": "Na 63%, Zn 22%"}, {"frequency_cm-1": 201, "symmetry": "B1 (∥ a)", "relative_intensity": 21, "raman_active": true, "kinetic_energy": "Na 57%, Zn 19%, O 16%"}, {"frequency_cm-1": 202, "symmetry": "B2 (∥ b)", "relative_intensity": 4, "raman_active": true, "kinetic_energy": "O 49%, Na 28%, Zn 21%"}, {"frequency_cm-1": 204, "symmetry": "A2", "relative_intensity": null, "raman_active": true, "kinetic_energy": "O 37%, Zn 32%, Na 27%"}, {"frequency_cm-1": 207, "symmetry": "A1 (∥ c)", "relative_intensity": 0, "raman_active": true, "kinetic_energy": "Na 52%, O 33%"}, {"frequency_cm-1": 218, "symmetry": "A1 (∥ c)", "relative_intensity": 18, "raman_active": true, "kinetic_energy": "O 59%, Na 23%"}, {"frequency_cm-1": 227, "symmetry": "B1 (∥ a)", "relative_intensity": 0, "raman_active": true, "kinetic_energy": "O 56%, Zn 26%, Na 17%"}, {"frequency_cm-1": 231, "symmetry": "A2", "relative_intensity": null, "raman_active": true, "kinetic_energy": "Na 45%, O 28%, Si 22%"}, {"frequency_cm-1": 236, "symmetry": "A1 (∥ c)", "relative_intensity": 23, "raman_active": true, "kinetic_energy": "O 57%, Zn 24%"}, {"frequency_cm-1": 247, "symmetry": "B2 (∥ b)", "relative_intensity": 4, "raman_active": true, "kinetic_energy": "Zn 41%, O 37%"}, {"frequency_cm-1": 265, "symmetry": "B1 (∥ a)", "relative_intensity": 8, "raman_active": true, "kinetic_energy": "Na 56%, O 25%"}, {"frequency_cm-1": 273, "symmetry": "B2 (∥ b)", "relative_intensity": 7, "raman_active": true, "kinetic_energy": "Na 53%, O 37%"}, {"frequency_cm-1": 285, "symmetry": "A2", "relative_intensity": null, "raman_active": true, "kinetic_energy": "O 43%, Si 28%, Zn 24%"}, {"frequency_cm-1": 296, "symmetry": "B1 (∥ a)", "relative_intensity": 8, "raman_active": true, "kinetic_energy": "O 39%, Zn 21%, Si 21%"}, {"frequency_cm-1": 309, "symmetry": "B2 (∥ b)", "relative_intensity": 9, "raman_active": true, "kinetic_energy": "O 40%, Zn 36%"}, {"frequency_cm-1": 309, "symmetry": "A1 (∥ c)", "relative_intensity": 5, "raman_active": true, "kinetic_energy": "O 50%, Zn 32%, Si 16%"}, {"frequency_cm-1": 310, "symmetry": "A2", "relative_intensity": null, "raman_active": true, "kinetic_energy": "O 95%", "motion": "bends Si₂O₇ groups"}, {"frequency_cm-1": 312, "symmetry": "B1 (∥ a)", "relative_intensity": 0, "raman_active": true, "kinetic_energy": "O 65%, Zn 20%"}, {"frequency_cm-1": 345, "symmetry": "A2", "relative_intensity": null, "raman_active": true, "kinetic_energy": "O 70%, Si 18%", "motion": "bends Si₂O₇ groups"}, {"frequency_cm-1": 348, "symmetry": "B1 (∥ a)", "relative_intensity": 3, "raman_active": true, "kinetic_energy": "O 67%, Si 19%", "motion": "bends Si₂O₇ groups"}, {"frequency_cm-1": 358, "symmetry": "A1 (∥ c)", "relative_intensity": 0, "raman_active": true, "kinetic_energy": "O 91%", "motion": "bends Si₂O₇ groups"}, {"frequency_cm-1": 364, "symmetry": "B2 (∥ b)", "relative_intensity": 0, "raman_active": true, "kinetic_energy": "O 94%", "motion": "bends Si₂O₇ groups"}, {"frequency_cm-1": 374, "symmetry": "A1 (∥ c)", "relative_intensity": 3, "raman_active": true, "kinetic_energy": "O 92%"}, {"frequency_cm-1": 385, "symmetry": "B2 (∥ b)", "relative_intensity": 0, "raman_active": true, "kinetic_energy": "O 77%"}, {"frequency_cm-1": 416, "symmetry": "B1 (∥ a)", "relative_intensity": 32, "raman_active": true, "kinetic_energy": "O 70%, Si 28%", "motion": "bends Si₂O₇ groups"}, {"frequency_cm-1": 424, "symmetry": "A2", "relative_intensity": null, "raman_active": true, "kinetic_energy": "O 84%", "motion": "bends Si₂O₇ groups"}, {"frequency_cm-1": 441, "symmetry": "A1 (∥ c)", "relative_intensity": 5, "raman_active": true, "kinetic_energy": "O 90%", "motion": "bends Si₂O₇ groups"}, {"frequency_cm-1": 463, "symmetry": "B2 (∥ b)", "relative_intensity": 23, "raman_active": true, "kinetic_energy": "O 92%", "motion": "bends Si₂O₇ groups"}, {"frequency_cm-1": 478, "symmetry": "A1 (∥ c)", "relative_intensity": 9, "raman_active": true, "kinetic_energy": "O 87%", "motion": "bends Si₂O₇ groups"}, {"frequency_cm-1": 493, "symmetry": "B2 (∥ b)", "relative_intensity": 0, "raman_active": true, "kinetic_energy": "O 82%, Si 15%", "motion": "bends Si₂O₇ groups"}, {"frequency_cm-1": 502, "symmetry": "A2", "relative_intensity": null, "raman_active": true, "kinetic_energy": "O 64%, Si 32%", "motion": "bends Si₂O₇ groups"}, {"frequency_cm-1": 503, "symmetry": "B1 (∥ a)", "relative_intensity": 17, "raman_active": true, "kinetic_energy": "O 75%, Si 23%", "motion": "bends Si₂O₇ groups"}, {"frequency_cm-1": 524, "symmetry": "A2", "relative_intensity": null, "raman_active": true, "kinetic_energy": "O 85%", "motion": "bends Si₂O₇ groups"}, {"frequency_cm-1": 525, "symmetry": "B1 (∥ a)", "relative_intensity": 11, "raman_active": true, "kinetic_energy": "O 79%, Si 17%", "motion": "bends Si₂O₇ groups"}, {"frequency_cm-1": 549, "symmetry": "A1 (∥ c)", "relative_intensity": 0, "raman_active": true, "kinetic_energy": "O 77%, Si 19%", "motion": "bends Si₂O₇ groups"}, {"frequency_cm-1": 557, "symmetry": "B1 (∥ a)", "relative_intensity": 21, "raman_active": true, "kinetic_energy": "O 72%, Si 21%", "motion": "bends Si₂O₇ groups"}, {"frequency_cm-1": 559, "symmetry": "B2 (∥ b)", "relative_intensity": 12, "raman_active": true, "kinetic_energy": "O 75%, Si 21%", "motion": "bends Si₂O₇ groups"}, {"frequency_cm-1": 560, "symmetry": "A2", "relative_intensity": null, "raman_active": true, "kinetic_energy": "O 75%, Si 19%", "motion": "bends Si₂O₇ groups"}, {"frequency_cm-1": 574, "symmetry": "A1 (∥ c)", "relative_intensity": 34, "raman_active": true, "kinetic_energy": "O 71%, Si 22%", "motion": "bends Si₂O₇ groups"}, {"frequency_cm-1": 583, "symmetry": "B2 (∥ b)", "relative_intensity": 2, "raman_active": true, "kinetic_energy": "O 76%, Si 18%", "motion": "bends Si₂O₇ groups"}, {"frequency_cm-1": 693, "symmetry": "A1 (∥ c)", "relative_intensity": 5, "raman_active": true, "kinetic_energy": "O 57%, Si 43%", "motion": "stretches Si–O symmetrically"}, {"frequency_cm-1": 694, "symmetry": "B2 (∥ b)", "relative_intensity": 16, "raman_active": true, "kinetic_energy": "O 59%, Si 41%", "motion": "stretches Si–O symmetrically"}, {"frequency_cm-1": 837, "symmetry": "B1 (∥ a)", "relative_intensity": 85, "raman_active": true, "kinetic_energy": "O 81%, Si 19%", "motion": "stretches Si–O"}, {"frequency_cm-1": 873, "symmetry": "A2", "relative_intensity": null, "raman_active": true, "kinetic_energy": "O 84%, Si 16%", "motion": "stretches Si–O"}, {"frequency_cm-1": 894, "symmetry": "A1 (∥ c)", "relative_intensity": 26, "raman_active": true, "kinetic_energy": "O 60%, Si 40%", "motion": "stretches Si–O"}, {"frequency_cm-1": 907, "symmetry": "B2 (∥ b)", "relative_intensity": 34, "raman_active": true, "kinetic_energy": "O 63%, Si 37%", "motion": "stretches Si–O"}, {"frequency_cm-1": 915, "symmetry": "A2", "relative_intensity": null, "raman_active": true, "kinetic_energy": "O 71%, Si 29%", "motion": "stretches Si–O antisymmetrically"}, {"frequency_cm-1": 928, "symmetry": "B1 (∥ a)", "relative_intensity": 12, "raman_active": true, "kinetic_energy": "O 75%, Si 24%", "motion": "stretches Si–O antisymmetrically"}, {"frequency_cm-1": 943, "symmetry": "A1 (∥ c)", "relative_intensity": 36, "raman_active": true, "kinetic_energy": "O 71%, Si 29%", "motion": "stretches Si–O"}, {"frequency_cm-1": 950, "symmetry": "B2 (∥ b)", "relative_intensity": 82, "raman_active": true, "kinetic_energy": "O 69%, Si 31%", "motion": "stretches Si–O"}, {"frequency_cm-1": 954, "symmetry": "B1 (∥ a)", "relative_intensity": 38, "raman_active": true, "kinetic_energy": "O 68%, Si 32%", "motion": "stretches Si–O antisymmetrically"}, {"frequency_cm-1": 962, "symmetry": "A2", "relative_intensity": null, "raman_active": true, "kinetic_energy": "O 59%, Si 41%", "motion": "stretches Si–O antisymmetrically"}, {"frequency_cm-1": 966, "symmetry": "A1 (∥ c)", "relative_intensity": 100, "raman_active": true, "kinetic_energy": "O 59%, Si 41%", "motion": "stretches Si–O antisymmetrically"}, {"frequency_cm-1": 966, "symmetry": "B2 (∥ b)", "relative_intensity": 59, "raman_active": true, "kinetic_energy": "O 59%, Si 41%", "motion": "stretches Si–O antisymmetrically"}, {"frequency_cm-1": 970, "symmetry": "B1 (∥ a)", "relative_intensity": 29, "raman_active": true, "kinetic_energy": "O 68%, Si 32%", "motion": "stretches Si–O antisymmetrically"}, {"frequency_cm-1": 1022, "symmetry": "A2", "relative_intensity": null, "raman_active": true, "kinetic_energy": "O 71%, Si 29%", "motion": "stretches Si–O antisymmetrically"}]}, "ground_state": {"method": "r²SCAN", "program": "dft", "energy_above_hull_meV_per_atom": 0, "magnetic_order": "none"}, "notes_on_the_results": {"notes": ["The second strongest line, at 837 cm⁻¹, is 85% as strong as the strongest, so a small error could make them change places.", "The Born charges, as means over directions and each element's atoms, are 1.10 for Na, 2.00 for Zn, 3.01 for Si and −1.74 for O. A line's dipole needn't follow from the mean Born charges, since their principal values run from −3.03 to −1.15 for O."]}, "run_times": {"this_property": ["r²SCAN DFPT Γ-point phonons, permittivity and Born charges with their ground state (26 atoms, 30 k-points, further k-points of its own for the field's response): 7 s on one H100 GPU."]}}